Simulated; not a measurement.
{"formula": "YV6Sn6", "space_group": "P6/mmm", "property": "orbital make-up of the electronic states", "method": {"name": "r²SCAN, with Löwdin's projections of the states", "program": "our DFT code", "known_error": "In our tests on 61 crystals, our DFT code and VASP agreed within 0.05 eV on a centre and 1 point on a share nine times in ten, but another choice of orbitals often changes a share by 10 to 60% of itself, and typically moves a centre by 0.1 eV, or by 0.3 for an early metal's d and 0.7 for a metal's p."}, "notes": ["Our DFT code projects the states on free atoms' orbitals, made orthogonal by Löwdin's method, and our own script averages over energy, so counts and shares are approximate.", "A shell's centre is the mean energy of the middle 80% of its filled states, over all its element's atoms, and its marks are the means around their 10% and 90% points. Its count includes its share of the bonds, so a formally empty shell has one too.", "Energies are from the Fermi level, and states are counted down to −17 eV. A shell may have gaps between its marks, so its centre is a mean and needn't be a level. Weight in a distant band can pull a mark far out, and the centre too.", "Densities of states are of both spins, and are converged to about 5%, except beside narrow peaks and in dips. Those at the Fermi level are averaged over about 0.1 eV, so beside a steep edge they take in its tail.", "The rest of the states lies in shells that aren't named, such as most elements' outer s, or in no orbital, as between the atoms. Most metals' empty p shells aren't projected on, so their neighbours' counts and shares take in part of that weight.", "The d shell of Y is wide enough to take in part of the neighbours' states, so its weight in the filled states and at the Fermi level can be too high.", "These states are calculated without spin–orbit coupling, which would split Sn 5p.", "The remaining notes are on the crystal's structure and ground state.", "r²SCAN puts grey tin, the reference for Sn, about 0.1 eV per atom too far below white tin, the metal (against the real difference in Mehl et al., arXiv:2010.07168). So a metal's formation energy can be about 0.1 eV too high for each Sn atom, as our fit to measured intermetallics also finds, with a wide scatter. That changes its energy above the hull only where elemental Sn is a competing phase."], "structure": {"cell": {"a": 5.477, "c": 9.219}, "sites": [["Y", "1a", 0, 0, 0], ["V", "6i", 0.5, 0, 0.2486], ["Sn", "2c", "1/3", "2/3", 0], ["Sn", "2d", "1/3", "2/3", 0.5], ["Sn", "2e", 0, 0, 0.3296]], "relaxed_in": "r²SCAN", "starting_structure": "a calculated one from the Materials Project"}, "values": {"filled_shells": {"Y 4d": {"electrons_per_atom": 2.4, "centre_eV": -2.25, "lower_mark_eV": -7.1, "upper_mark_eV": -0.5}, "V 3d": {"electrons_per_atom": 4.0, "centre_eV": -1.4, "lower_mark_eV": -3.6, "upper_mark_eV": -0.4}, "Sn 5s": {"electrons_per_atom": 1.4, "centre_eV": -7.66, "lower_mark_eV": -9.9, "upper_mark_eV": -3.8}, "Sn 5p": {"electrons_per_atom": 2.9, "centre_eV": -2.97, "lower_mark_eV": -6.6, "upper_mark_eV": -1.0}}, "states_at_the_fermi_level_per_eV_per_atom": 0.31, "mean_states_per_eV_per_atom_in_ranges_from_the_fermi_level": {"−1.5 to 0 eV": 1.07, "−0.3 to 0 eV": 0.54, "0 to 0.3 eV": 0.38, "0 to 1.5 eV": 0.82}, "shares_at_the_fermi_level_percent": {"V 3d": 78, "Sn 5p": 13, "Y 4d": 4, "Sn 5s": 1, "the rest": 4}, "states_at_the_fermi_level_per_eV_per_atom_of_its_element": {"Y 4d": 0.15, "V 3d": 0.52, "Sn 5s": 0.009, "Sn 5p": 0.088}}, "ground_state": {"method": "r²SCAN", "program": "our DFT code", "energy_above_hull_meV_per_atom": 8, "magnetic_order": "none"}, "notes_on_the_results": {"notes": ["Within 1.5 eV of the Fermi level the density of states, per eV and atom and averaged over about 0.1 eV, is highest (1.89) at the upper end of that range. Within 1.5 eV of the Fermi level it is lowest (0.27) at +0.05 eV."]}, "run_times": {"this_property": ["Our DFT code, r²SCAN single point with density of states (13 atoms, 256 k-points, 1,372-point k-mesh for the density of states): 16 s on 16 vCPUs (AMD EPYC)."]}}